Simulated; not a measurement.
{"formula": "La2Sc4Ge3O2", "space_group": "I4/mmm", "property": "orbital make-up of the electronic states", "method": {"name": "r²SCAN, with Löwdin's projections of the states", "program": "our DFT code", "known_error": "In our tests on 61 crystals, our DFT code and VASP agreed within 0.05 eV on a centre and 1 point on a share nine times in ten, but another choice of orbitals often changes a share by 10 to 60% of itself, and typically moves a centre by 0.1 eV, or by 0.3 for an early metal's d and 0.7 for a metal's p."}, "notes": ["Our DFT code projects the states on free atoms' orbitals, made orthogonal by Löwdin's method, and our own script averages over energy, so counts and shares are approximate.", "A shell's centre is the mean energy of the middle 80% of its filled states, over all its element's atoms, and its marks are the means around their 10% and 90% points. Its count includes its share of the bonds, so a formally empty shell has one too.", "What a shell has below the lowest energy that is counted, as in the 2s bands of N, O and F, is left out, so its count can be short.", "Energies are from the Fermi level, and states are counted down to −12 eV, or −17 for Ge 4s. A shell may have gaps between its marks, so its centre is a mean and needn't be a level. Weight in a distant band can pull a mark far out, and the centre too.", "Densities of states are of both spins, and are converged to about 5%, except beside narrow peaks and in dips. Those at the Fermi level are averaged over about 0.1 eV, so beside a steep edge they take in its tail.", "The rest of the states lies in shells that aren't named, such as most elements' outer s, or in no orbital, as between the atoms. Most metals' empty p shells aren't projected on, so their neighbours' counts and shares take in part of that weight.", "The d shells of La and Sc are wide enough to take in part of the neighbours' states, so their weight in the filled states and at the Fermi level can be too high.", "The f shell of La is empty in the free atom, so its count is mixed in from other states, and its weight in the filled states and at the Fermi level depends much on the projection.", "The remaining notes are on the crystal's structure and ground state.", "r²SCAN can give a metal moments that are too large, or that the real one lacks, and can choose the wrong order."], "values": {"filled_shells": {"La 5d": {"electrons_per_atom": 2.0, "centre_eV": -2.04, "lower_mark_eV": -7.0, "upper_mark_eV": -0.3}, "La 4f": {"electrons_per_atom": 0.2, "centre_eV": -1.63, "lower_mark_eV": -5.5, "upper_mark_eV": -0.2}, "Sc 3d": {"electrons_per_atom": 1.6, "centre_eV": -2.89, "lower_mark_eV": -7.0, "upper_mark_eV": -0.5}, "Ge 4s": {"electrons_per_atom": 1.4, "centre_eV": -8.4, "lower_mark_eV": -9.2, "upper_mark_eV": -6.9}, "Ge 4p": {"electrons_per_atom": 3.3, "centre_eV": -2.07, "lower_mark_eV": -3.4, "upper_mark_eV": -1.2}, "O 2p": {"electrons_per_atom": 4.9, "centre_eV": -5.78, "lower_mark_eV": -6.6, "upper_mark_eV": -5.0}}, "states_at_the_fermi_level_per_eV_per_atom": 0.32, "mean_states_per_eV_per_atom_in_ranges_from_the_fermi_level": {"−1.5 to 0 eV": 0.37, "−0.3 to 0 eV": 0.4, "0 to 0.3 eV": 0.37, "0 to 1.5 eV": 0.7}, "shares_at_the_fermi_level_percent": {"Sc 3d": 57, "La 5d": 21, "Ge 4p": 12, "La 4f": 4, "O 2p": 1, "the rest": 5}, "states_at_the_fermi_level_per_eV_per_atom_of_its_element": {"La 5d": 0.37, "La 4f": 0.065, "Sc 3d": 0.5, "Ge 4s": 0.004, "Ge 4p": 0.13, "O 2p": 0.024}}, "structure": {"cell": {"a": 4.318, "c": 23.801}, "sites": [["La", "4e", 0, 0, 0.3046], ["Sc", "8g", 0, 0.5, 0.0763], ["Ge", "2a", 0, 0, 0], ["Ge", "4e", 0, 0, 0.1613], ["O", "4e", 0, 0, 0.4161]], "relaxed_in": "r²SCAN", "starting_structure": "a calculated one from the Alexandria database"}, "ground_state": {"method": "r²SCAN", "program": "our DFT code", "energy_above_hull_meV_per_atom": 27, "magnetic_order": "ferromagnetic", "kind_of_order_is_decided_in_this_method": false}, "repeats": [{"of": "the analysis of the shells", "report": ["Our own script projected VASP's r²SCAN states of our DFT code's structure on free atoms' orbitals, made orthogonal by Löwdin's method, so counts and shares are approximate.", "Filled states per atom, of the shells that this analysis covers, with their centre, and in brackets their mean energies around the 10% and the 90% mark: La 5d, 2.0 electrons at −2.07 eV (−7.04 to −0.28); La 4f, 0.2 electrons at −1.67 eV (−5.65 to −0.22); Sc 3d, 1.6 electrons at −2.90 eV (−7.02 to −0.48); Ge 4s, 1.4 electrons at −8.40 eV (−9.18 to −6.90); Ge 4p, 3.3 electrons at −2.07 eV (−3.44 to −1.16); O 2p, 4.9 electrons at −5.78 eV (−6.61 to −4.98).", "Energies are from the Fermi level, and states are counted down to −12 eV, or −17 for Ge 4s. A shell may have gaps between its marks, and a little weight in a distant band can pull either one far out. The d shells of La and Sc are wide enough to take in part of their neighbours' states, so their counts can be too high. The f shell of La is empty in the free atom, so what is counted in it is mixed in from other states, and depends much on the projection."]}, {"of": "the analysis of the Fermi level", "report": ["Our own script projected VASP's r²SCAN states of our DFT code's structure on free atoms' orbitals, made orthogonal by Löwdin's method, so counts and shares are approximate.", "States at the Fermi level, per eV and per atom of each element: La 5d 0.373, La 4f 0.068, Sc 3d 0.503, Ge 4s 0.004, Ge 4p 0.136 and O 2p 0.024. So the states there are 21% La 5d, 4% La 4f, 57% Sc 3d, 12% Ge 4p, 1% O 2p and 5% in other orbitals. The d shells of La and Sc are wide enough to take in part of their neighbours' states, so their shares can be too high. The f shell of La is empty in the free atom, so its share depends much on the projection.", "All the states, of both spins, per eV and atom: 0.321 at the Fermi level. Below it they average 0.397 over 0.3 eV and 0.365 over 1.5 eV, and above it 0.373 and 0.702.", "Within 1.5 eV of the Fermi level, and averaged over about 0.1 eV, that density is highest (1.19) at +1.45 eV. It is lowest (0.095) at −0.55 eV."]}], "notes_on_the_results": {"notes": ["Within 1.5 eV of the Fermi level the density of states, per eV and atom and averaged over about 0.1 eV, is highest (1.20) at +1.45 eV. Within 1.5 eV of the Fermi level it is lowest (0.094) at −0.55 eV."]}, "run_times": {"this_property": ["Our DFT code, r²SCAN single point with density of states (11 atoms, 9×9×9 k-mesh, 16×16×16 k-mesh for the density of states, spin-polarised): 86 s on 16 vCPUs (AMD EPYC)."]}}